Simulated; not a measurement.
{"formula": "TmPaSe4", "space_group": "C2/m", "property": "band gap", "method": {"name": "HSE06, without phonons or spin–orbit coupling, but for the values that name the coupling", "program": "our DFT code", "known_error": "In our three tests on gaps that end in an empty f level, HSE06 without spin–orbit coupling lay 0 to 1.1 eV above the measured optical gap."}, "notes": ["Real 4f levels can lie within the gap, and absorb light below it.", "Coordinates of k are in the reciprocal axes of the conventional cell.", "The remaining notes are on the crystal's structure and ground state.", "Few compounds of Pa have been made, so a missing competing phase is likelier than usual.", "Tm is calculated as trivalent, with its 4f electrons held in the core, so their moment and levels are left out. Its PAW file is pslibrary's, regenerated with an added f projector that was set by agreement with VASP.", "Tm's empty 4f level may really lie below the conduction band, and narrow the gap.", "The ground state's values with spin–orbit coupling are our DFT code's without it, plus the changes that VASP finds in r²SCAN, since our DFT code can't add it with our PAW files that hold 4f electrons in the core."], "caution": "The crystal's structure or ground state is in some doubt; see the notes after the results.", "values": {"band_gap_eV": 1.92, "gap_type": "indirect", "valence_top_at": "zone-boundary point k = (1, 0, −0.5)", "conduction_bottom_at": "zone-boundary point k = (0.5, 0.5, 0)", "least_direct_gap_eV": 2.0, "least_direct_gap_at": "zone-boundary point k = (1, 0, −0.5)", "band_gap_with_spin_orbit_eV": 1.69, "least_direct_gap_with_spin_orbit_eV": 1.82}, "structure": {"cell": {"a": 14.205, "b": 4.124, "c": 6.97, "beta": 119.86}, "sites": [["Tm", "2a", 0, 0, 0], ["Pa", "2d", 0, 0.5, 0.5], ["Se", "4i", 0.1245, 0, 0.7863], ["Se", "4i", 0.3785, 0, 0.7045]], "relaxed_in": "r²SCAN+rVV10", "starting_structure": "a calculated one from the Alexandria database"}, "ground_state": {"method": "r²SCAN+rVV10", "program": "our DFT code", "energy_above_hull_meV_per_atom": 22, "band_gap_eV": 1.18, "band_gap_with_spin_orbit_eV": 0.94, "magnetic_order_without_4f_moments": "none"}, "notes_on_the_results": {"notes": ["The gap with spin–orbit coupling is HSE06's, less the 0.23 eV that the coupling takes from the gap in VASP's r²SCAN on this structure. That is only an estimate, and may be too wide, since VASP's band edges weren't searched for. The least direct gap with it is estimated in the same way. The coupling can't be added in our DFT code, since our PAW files with 4f electrons in the core are only scalar-relativistic.", "The remaining notes are on the crystal's structure and ground state.", "The ground state's band edges weren't searched for again with spin–orbit coupling, so its gap with that may be too wide."]}, "run_times": {"this_property": ["Our DFT code, HSE06 single point with band energies (6 atoms, 108 k-points, bands at 5 k-points): 3.3 min on 16 vCPUs (Intel Xeon)."]}}